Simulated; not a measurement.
{"step": "Si2H6* → SiH3SiH2* + H*", "covered_by": "F*, 12 in the cell, or 10.8 a nm²", "face": "Mo(321)", "about": "Part of a network of reactions for the thermal atomic layer deposition of Mo on itself. The slab was cut from the crystal at rev-vdW-DF2's lattice (a = 3.149 Å), and is 8.2 Å thick, with its lowest 45% of atoms held. It has narrow (110) terraces, between close-packed steps. In rev-vdW-DF2's tests of this slab with Cl, CO and an adatom, a finer k-mesh than the energies' moved an energy of adsorption by up to 0.02 eV (0.9%), a wider cell (where the site was the same) by 0.010 eV (0.5%), and more held layers by 0.007 eV (0.4%), where the percentages are of those energies' mean size.", "method": "Plane-wave PAW DFT in our DFT code. rev-vdW-DF2 made the structures and vibrations, from starts that learned potentials proposed, and r²SCAN+rVV10, optB88-vdW and RPBE are single points on those structures. optB88-vdW is close kin to rev-vdW-DF2, so their agreement shows little. RPBE has no dispersion, so it binds large fragments too weakly, to the slab and to each other. A star marks what is adsorbed. Energies are electronic, with no zero-point energy unless they say so. PET-MAD ran with D3 dispersion. The slab is Mo66, with its lowest 30 atoms held, in a cell of 1.11 nm² by 25 Å, with a dipole correction. Its k-mesh is 2×2 shifted for structures and 3×3 for energies, which are extrapolated from a Gaussian smearing of 0.2 eV. Each energy had a search for lower electronic states. rev-vdW-DF2's also tested for a magnet, and the other methods have spin only where it found one. In a bond or a structure the slab's atoms are marked (s) and the layer's (l), and z is from the slab's highest atom under the layer alone. Atoms count as bonded within 1.22 times the sum of their covalent radii plus 0.1 Å, and hollows of different stacking aren't told apart. Wavenumbers are with the slab held still, so by the reduced mass the stretch of a bond to one of its atoms is too low, by up to about half where that atom is much the lighter. The layer is held still too, so the stretch of a heavy atom's bond to one of its light atoms can be several times too low. The layer's copies are spectators, and whatever the equation names is added to them. Every structure has that same count, which stay whole on the slab but are arranged anew, and its energy is taken against the layer alone, as its own search arranged it, which needn't be the lowest way. What is added can squeeze the spectators into the rest of a small cell, which can cost more than on a wide face at this coverage. Only a metal atom that is added, bare or in a complex, may bond to spectators, and not if one of its ligands is their like. Any other bond to one counts as another species, and so as another step. Whether such a layer would form, or last at a process's temperature, isn't tested here. Each reactant and product is at its lowest found, in a cell of its own with the whole layer. But Si2H6* was sought by landing the free molecule, so a lower form may lie behind a barrier. A path may pass through such a form, and the values still count from the given one.", "the_layer_alone_in_rev-vdW-DF2": {"copies_by_their_bonds": {"F to 2 Mo": 6, "F to 3 Mo": 6}}, "search": "The learned potential PET-MAD began 18 scans and 40 guesses with the bonds half made, tried tops in 32 further arrangements of the spectators, and refined the lowest. Another search began from a low pose of Si2H6* that DFT had relaxed. DFT tried only the lowest few paths, and a lower one may exist. Moves between sites, of the spectators too, are taken to be faster than the step.", "known_errors": ["Against 15 barriers of small molecules on Ru, Rh, Ir and NiAl, derived from measurements (three are those of functionals that match molecular beams, one of them RPBE), the mean absolute error was 0.41 eV (46% of the mean size) in rev-vdW-DF2, 0.50 (55%) in r²SCAN+rVV10, 0.35 (39%) in optB88-vdW and 0.16 (18%) in RPBE. On average rev-vdW-DF2 put the 7 from the gas 0.56 eV (77%) too low, the 5 splittings on the surface 0.29 eV (31%) too low and the 3 recombinations 0.28 eV (22%) too high. In rev-vdW-DF2, 29 differences between them of over 0.2 eV (0.87 on average) were 58% off, and 86% had the right sign. So rev-vdW-DF2 missed our pass mark (0.2 eV and 25%, with differences under 50% off and 85% right in sign). RPBE met it. Trends between faces are barely tested. No measured case had a halogen, a precursor or a large ligand, or was on Mo or a silicide.", "That check is of clean faces. Among spectators only two values were checked, water's binding among O on Ru and CO's barrier to burning among O on Rh (with 0.44 of a layer, against the measured 0.5), and the mean absolute error was 0.18 eV (20% of the mean size) in rev-vdW-DF2, 0.33 (37%) in r²SCAN+rVV10, 0.18 (21%) in optB88-vdW and 0.27 (30%) in RPBE. These are too few for a pass.", "A lower arrangement may exist. A fragment that is no step's reactant has seldom had such a start.", "Of 161 random states and tops on covered faces, a search twice as long from another seed found one lower by over 0.1 eV for 29 (18%), by 1.12 eV at most, and only a higher one for 25. It found one for 1 of the 2 that had none.", "In 14 random cases with no spin in the narrower cells, VASP's r²SCAN+rVV10 gave the saddles' heights over their two ends within 0.008 eV of this program's on average (1.0% of their mean size), and 0.04 eV at worst."], "outcome": "The top is a saddle that was converged on DFT's forces, with a negative curvature along its mode. DFT relaxations from its two sides gave the structures before and after it. Those could stop at 0.05 eV/Å, so either may be a shelf and no true minimum. The saddle's mode hardly changes the reacting Si–H distance, so it's mainly another motion, such as a turn, a slide or an approach to the slab.", "top_above_the_reactants_eV": {"covered": {"rev-vdW-DF2": 0.08, "r²SCAN+rVV10": 0.08, "optB88-vdW": 0.13, "RPBE": 0.09, "range": "0.05 eV, of values near zero (0.05 eV without RPBE)"}}, "top_above_the_free_molecule_eV": {"covered": {"rev-vdW-DF2": -1.22, "r²SCAN+rVV10": -1.53, "optB88-vdW": -0.85, "RPBE": 0.43, "range": "1.96 eV, 195% of their mean size (0.68 eV without RPBE)", "signs": "differ, but only by RPBE's"}}, "top_above_the_products_eV": {"covered": {"rev-vdW-DF2": 0.08, "r²SCAN+rVV10": -0.02, "optB88-vdW": 0.21, "RPBE": 0.51, "range": "0.53 eV, 259% of their mean size (0.23 eV without RPBE)"}}, "reaction_energy_eV": {"clean": {"rev-vdW-DF2": -1.48, "r²SCAN+rVV10": -1.68, "optB88-vdW": -1.39, "RPBE": -1.42}}, "entrance": {"about": "A rough estimate of what it costs to get through the layer. PET-MAD pressed the molecule through the layer onto the slab and lifted it off in several ways, and DFT relaxed only the highest point of the lowest one or two, with the height of its centre held and springs that keep its bonds from stretching far, which can raise it. A point whose layer then moved by over 0.8 Å is passed over, so the easiest way in may be lower. It lay 1.8 Å from the slab. That is no saddle, it includes any rearranging of the layer, and the factor has no entropy. In rev-vdW-DF2 it takes 0.5 eV/Å to hold it there, so it's on a steep slope, and the top lies elsewhere. The layer moved by up to 0.8 Å in that relaxation, so a point further in may lie higher.", "above_the_free_molecule_eV": {"r²SCAN+rVV10": 0.2, "optB88-vdW": 0.46, "RPBE": 1.93, "signs": "agree"}, "°C": [200, 300, 400], "log10_Boltzmann_factor": {"rev-vdW-DF2": [-3.8, -3.2, -2.7], "r²SCAN+rVV10": [-2.1, -1.7, -1.5], "optB88-vdW": [-5.0, -4.1, -3.5], "RPBE": [-20.6, -17.0, -14.5], "range": [18.5, 15.3, 13.0], "range_without_RPBE": [2.9, 2.4, 2.0]}}, "rates": {"about": "By transition-state theory, at kT/h over the highest in free energy of the top and the two sides, with no tunnelling, diffusion or count of equivalent paths. Where two fragments meet, a constant is per site, and is to be multiplied by both coverages. The adsorbate's atoms vibrate harmonically on a rigid slab, with imaginary modes and those under 50 cm⁻¹ raised to that, which understates the entropy of what is loosely bound. They leave out the layer's own vibrations and the entropy of its arrangements.", "°C": [200, 300, 400], "forward": {"rev-vdW-DF2_zero_point_change_to_the_top_eV": -0.07, "rev-vdW-DF2_prefactor_over_the_top_at_300_°C_per_s": "1.1e+13", "log10_rate_constant_per_s": {"rev-vdW-DF2": [12.8, 12.9, 13.0], "r²SCAN+rVV10": [12.9, 13.0, 13.0], "optB88-vdW": [12.3, 12.5, 12.7], "RPBE": [12.7, 12.8, 12.9], "range": [0.6, 0.5, 0.3], "range_without_RPBE": [0.6, 0.5, 0.3]}}, "backward": {"rev-vdW-DF2_zero_point_change_to_the_top_eV": -0.04, "rev-vdW-DF2_prefactor_over_the_top_at_300_°C_per_s": "1.4e+12", "log10_rate_constant_per_s": {"rev-vdW-DF2": [11.7, 11.8, 11.9], "r²SCAN+rVV10": [12.7, 12.6, 12.5], "optB88-vdW": [10.2, 10.6, 10.8], "RPBE": [7.1, 8.0, 8.6], "range": [5.6, 4.6, 3.9], "range_without_RPBE": [2.5, 2.0, 1.7]}}, "from_the_gas": {"about": "Of an ideal gas that is trapped at every collision, and then either leaves or takes this step, on 15 sites a nm². It assumes a free way to where the path begins, which may be a ready hole in the layer, so the real chance may be orders of magnitude lower, as by the entrance's factor.", "collisions_per_site_and_s_at_10_Pa": [10000.0, 9300.0, 8600.0], "log10_chance_per_collision_if_the_way_in_is_free": {"rev-vdW-DF2": [0.0, 0.0, 0.0], "r²SCAN+rVV10": [0.0, 0.0, 0.0], "optB88-vdW": [0.0, 0.0, 0.0], "RPBE": [-9.6, -8.8, -8.2], "range": [9.6, 8.8, 8.2], "range_without_RPBE": [0.0, 0.0, 0.0]}}}, "in_rev-vdW-DF2": {"apart": {"Si2H6*": "Si to 3 Mo (×2); H to 2 Mo; H to 1 Mo (×2)", "H*": "H to 3 Mo", "SiH3SiH2*": "Si to 6 Mo; H to 1 Mo (×2)"}, "along_the_path": {"before": {"eV_against_the_top_on_the_structures_mesh": -0.08, "parting_Si1–H2_Å": 1.75, "bonded": "Si to 3 Mo (×2); H to 2 Mo; H to 1 Mo (×2)"}, "top": {"eV_against_the_top_on_the_structures_mesh": 0.0, "parting_Si1–H2_Å": 2.11, "bonded": "Si to 3 Mo (×2); H to 2 Mo; H to 1 Mo (×2)"}, "after": {"eV_against_the_top_on_the_structures_mesh": -0.02, "parting_Si1–H2_Å": 2.24, "bonded": "Si to 3 Mo; H to 3 Mo; H to 1 Mo (×2); Si to 2 Mo"}}, "at_the_top": {"bonds_to_the_slab_Å": {"Si1–Mo(s)": [2.44, 2.58, 2.62], "H2–Mo(s)": [1.81, 2.09], "H3–Mo(s)": [1.86], "Si5–Mo(s)": [2.58, 2.67, 3.2], "H7–Mo(s)": [1.88]}, "own_bonds_Å": {"Si1–H3": 1.73, "Si1–H4": 1.49, "Si1–Si5": 2.78, "Si5–H6": 1.49, "Si5–H7": 1.67, "Si5–H8": 1.49}, "bader_charge_e": -0.6, "bader_charges_e": {"Si1": 0.94, "H2": -0.36, "H3": -0.49, "H4": -0.57, "Si5": 1.62, "H6": -0.6, "H7": -0.53, "H8": -0.61}, "work_function_eV": {"the_layer_alone": 5.55, "with_it": 5.78}, "wavenumbers_cm-1": "333i 161 165 185 260 275 347 472 493 510 582 598 644 707 762 942 1046 1222 1357 1435 1593 2143 2164 2172", "to_the_nearest_spectators_Å": ["H2–F(l) 2.23", "H6–F(l) 2.43", "Si5–F(l) 2.97"], "structure_Å": "Si1 0.00 0.00 0.67; H2 -1.78 0.61 -0.27; H3 -0.34 1.67 0.94; H4 -0.44 -0.38 2.04; Si5 2.48 -1.07 1.33; H6 1.64 -2.09 2.02; H7 3.84 -1.98 1.00; H8 3.08 -0.23 2.40; Mo(s) -1.20 -0.48 -1.60; Mo(s) -0.12 2.07 -0.86; Mo(s) 1.88 0.15 -0.87; Mo(s) -3.19 1.40 -1.60; Mo(s) 3.86 -1.71 -0.87; Mo(s) 4.79 0.67 -0.04; F(l) -3.04 2.34 0.38; F(l) -0.05 -3.78 1.61; F(l) 2.53 -3.92 0.50"}}, "notes": ["In RPBE the reactant lies above the free molecule at this structure, so barriers and rates from that state mean little there."], "doubts": ["Some of these results are doubtful; see the notes after them."], "notes_on_the_results": {"doubts": ["In rev-vdW-DF2 3 of 8 starts of Si2H6* didn't stay as they were. The lowest of those became SiH3SiH2* + H*, 0.89 eV above the given state, which may be short-lived.", "On PET-MAD 16 of 56 starts of Si2H6* broke up, so it may split where it reaches the slab, as most of those starts put it in a ready hole in the layer. Its state is only the lowest that stayed whole.", "In rev-vdW-DF2 2 of 3 starts of Si2H6* on the clean face didn't stay as they were. The lowest of those became 2 SiH* + 4 H*, 3.87 eV below the given state, which may be short-lived.", "On PET-MAD 40 of 40 starts of Si2H6* on the clean face broke up, so it may split as it lands. Its state is only the lowest that stayed whole.", "In rev-vdW-DF2 1 of 6 starts of SiH3SiH2* didn't stay as they were. The lowest of those became SiH2SiH* + 2 H*, 0.14 eV above the given state, which may be short-lived.", "In rev-vdW-DF2 4 of 6 starts of SiH3SiH2* on the clean face didn't stay as they were. The lowest of those became 2 SiH2* + H*, 0.03 eV below the given state, which may be short-lived."]}, "run_times": ["a search for a fragment's layers with the learned potential PET-MAD (92 atoms): 2,393 s on 16 vCPUs (AMD EPYC).", "anneals by molecular dynamics, and relaxations with a learned potential, and not DFT (78 atoms): 131 s on one shared H100.", "relaxations with a learned potential, and not DFT (78 atoms): 2 s on one shared H100.", "rev-vdW-DF2 relaxation of a slab in our DFT code, 4 runs (78 atoms): 88 to 220 s each on 16 vCPUs (AMD EPYC).", "rev-vdW-DF2 single point on a slab in our DFT code, with a search for lower electronic states, 3 runs (78 to 86 atoms): 23 to 538 s each on 16 vCPUs (AMD EPYC).", "a search for a fragment's poses with the learned potential PET-MAD (74 atoms): 221 s on 16 vCPUs (AMD EPYC).", "a search for a fragment's poses among spectators with the learned potential PET-MAD (86 atoms): 873 s on 16 vCPUs (AMD EPYC).", "a search for a step's saddles with the learned potential PET-MAD, 2 runs (86 atoms): 1,097 to 1,902 s each on 16 vCPUs (AMD EPYC, Intel Xeon).", "rev-vdW-DF2 search for a saddle and its ends in our DFT code, with the learned potential PET-MAD choosing the steps, 2 runs (86 atoms): 807 to 1,027 s each on 16 vCPUs (Intel Xeon).", "r²SCAN+rVV10 single point on a slab in our DFT code, with a search for lower electronic states, 2 runs (78 to 86 atoms): 198 to 582 s each on 16 vCPUs (AMD EPYC, Intel Xeon).", "optB88-vdW single point on a slab in our DFT code, with a search for lower electronic states, 2 runs (78 to 86 atoms): 79 to 85 s each on 16 vCPUs (AMD EPYC, Intel Xeon).", "RPBE single point on a slab in our DFT code, with a search for lower electronic states, 2 runs (78 to 86 atoms): 40 to 56 s each on 16 vCPUs (AMD EPYC).", "rev-vdW-DF2 force constants of an adsorbate by finite differences in our DFT code, 2 runs (86 atoms): 446 to 525 s each on 16 vCPUs (AMD EPYC, Intel Xeon)."]}